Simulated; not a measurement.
{"formula": "LiY2IrO6", "space_group": "P2_1/c", "property": "band gap", "method": {"name": "HSE06, without phonons or spin–orbit coupling", "program": "The DFT code (and the DFT code for the ground state's spin–orbit coupling)", "known_error": "In our one test on a magnet of a 4d or 5d metal HSE06's gap was about 2 eV wider than the measured one, and in 44 magnetic insulators of 3d metals it missed by 0.7 eV on average."}, "notes": ["Whether the gap is direct is judged in the zone of the magnetic cell, which is twice as large as the crystal's primitive cell and folds its bands.", "Spin–orbit coupling, which is left out, may change this gap.", "An atomic sphere holds only a third to three quarters of a 4d or 5d ion's spin.", "The remaining notes are on the crystal's structure and ground state.", "The magnetic orders were compared without spin–orbit coupling, which is strong on Ir, and can change which is lowest.", "r²SCAN can choose the wrong magnetic order, or give one to a crystal that really has none."], "caution": "Some of these results are doubtful; see the notes after them.", "values": {"band_gap_eV": 1.53, "gap_type": "indirect, but nearly direct", "least_direct_gap_eV": 1.55, "band_gap_with_spin_orbit_eV": null, "sizes_of_the_largest_moments_within_atomic_spheres_μB": {"Ir": 0.89, "O": 0.18}}, "structure": {"cell": {"a": 5.26, "b": 5.653, "c": 9.079, "beta": 123.18}, "sites": [["Li", "2a", 0, 0, 0], ["Y", "4e", 0.2228, 0.0801, 0.7438], ["Ir", "2d", 0.5, 0, 0.5], ["O", "4e", 0.1334, 0.1847, 0.4428], ["O", "4e", 0.2718, 0.7097, 0.439], ["O", "4e", 0.369, 0.0428, 0.2507]], "relaxed_in": "r²SCAN", "starting_structure": "a guess, made by putting other elements into another crystal's structure, and relaxing or resizing it with learned potentials"}, "ground_state": {"method": "r²SCAN", "program": "The DFT code, and the DFT code for spin–orbit coupling, in r²SCAN's locally collinear form", "energy_above_hull_meV_per_atom": 6, "band_gap_eV": 0.33, "band_gap_with_spin_orbit_eV": 0.39, "magnetic_order": "antiferromagnetic"}, "notes_on_the_results": {"notes": ["HSE06 can hold up moments and open a false gap in a compound of a 4d or 5d metal that is really a metal, as many ruthenates and molybdates are.", "HSE06 with spin–orbit coupling isn't set up here for magnets. The change that the coupling makes in r²SCAN would leave a gap of 1.58 eV, but what it does to this partly filled shell there needn't hold in HSE06.", "The remaining notes are on the crystal's structure and ground state.", "By the formula's charges, its Ir has four 5d electrons, and in an octahedron spin–orbit coupling usually leaves such an ion with no moment (J = 0). So the real crystal may well have no moments on Ir, and no order of them. In our tests K₂OsBr₆ and Ba₂YIrO₆ kept their moments even with the coupling, though both are really non-magnetic (Warzanowski et al., doi:10.1103/PhysRevB.108.125120, 2023; and Hammerath et al., arXiv:1707.06027, 2017).", "The two runs' gaps are 0.39 eV with the coupling and 0.34 eV without it. The gap with the coupling is given as it stands, so its difference from the ground state's own gap includes the change of PAW data. The spins' common axis was held where it started, and another may be lower in energy.", "With spin–orbit coupling, Ir's spin density can point many ways within each atom, and r²SCAN has no unique form for that. The run with it takes the locally collinear form, which follows the spin's direction at each point. The gap and Ir's spin can depend strongly on that choice, and on the code. The projected form, which is the DFT code's default and takes only the spin along one axis, tends to give narrower gaps, and the multicollinear form wider ones. None is known to be the most accurate."]}, "run_times": {"this_property": ["HSE06 single point with band energies (40 atoms, 16 k-points, bands at 6 k-points, spin-polarised): 89 s on 16 vCPUs (AMD EPYC)."]}}